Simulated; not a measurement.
{"fragment": "Ti(CH3)2Cp2", "formula": "TiC12H16", "abbreviations": {"Cp": "cyclopentadienyl, C5H5"}, "face": "C49-TiSi₂(021)", "about": "Part of a network of reactions for the thermal atomic layer deposition of TiSi2 on itself. The slab was cut from the crystal at rev-vdW-DF2's lattice (a = 3.537, b = 13.585, c = 3.572 Å), and is 8.6 Å thick, with its lowest 56% of atoms held and Si outermost. In rev-vdW-DF2 it had the lowest surface energy, by only 0.1%, of 34 endings of 9 low-index faces that aren't polar, each in its smallest cell, at chemical potentials midway between those of the film's equilibria with its two neighbouring solids. In rev-vdW-DF2's tests of this slab with Cl, CO and an adatom, a finer k-mesh than the energies' moved an energy of adsorption by up to 0.010 eV (0.7%), a wider cell (where the site was the same) by 0.01 eV (0.8%), and more held layers by 0.04 eV (3.3%), where the percentages are of those energies' mean size. By rev-vdW-DF2's static energies this ending would take up more Si even at the film's Si-poor limit, so a lone fragment here binds to a face that would probably be partly covered. The solid TiSi2 of a cycle's reactions is the usual form, against which this one's static energy is -0.015 eV an atom in rev-vdW-DF2. The film is taken to be this form of the crystal, though it may grow in another, or be amorphous.", "method": "Plane-wave PAW DFT. rev-vdW-DF2 made the structures and vibrations, from starts that learned potentials proposed, and r²SCAN+rVV10, optB88-vdW and RPBE are single points on those structures. optB88-vdW is close kin to rev-vdW-DF2, so their agreement shows little, and RPBE has no dispersion, so it binds large fragments too weakly. A star marks what is adsorbed. Each fragment is alone in its cell on a clean face, where a film that grows is crowded and rough. Energies are electronic, with no zero-point energy unless they say so. The slab is Ti42Si84, with its lowest 70 atoms held, in a cell of 1.90 nm² by 27.5 Å, with a dipole correction. Its k-mesh is 2×2 shifted for structures and 2×2 shifted for energies, which are extrapolated from a Gaussian smearing of 0.2 eV. Each energy had a search for lower electronic states. rev-vdW-DF2's also tested for a magnet, and the other methods have spin only where it found one. Free molecules and solids were relaxed in rev-vdW-DF2 too, in cells and meshes of their own, and each method has one cutoff for them and the slab. Atoms count as bonded within 1.22 times the sum of their covalent radii plus 0.1 Å, and hollows of different stacking aren't told apart. Wavenumbers are with the slab held still, so by the reduced mass the stretch of a bond to one of its atoms is too low, by up to about half where that atom is much the lighter.", "search": "The learned potential PET-MAD relaxed 112 starts, which were made by bringing the free molecule down onto the face, so a form that lies behind a barrier isn't among them. It then tried 96 changes to the lowest. Another learned potential relaxed 144 more starts. DFT relaxed 4 of the proposed structures. Its metal stayed off the slab. ", "known_errors": ["Against 9 binding energies of H, O and small molecules on Ru, Rh and Ir, derived from measurements, the mean absolute error was 0.33 eV (29% of the mean size) in rev-vdW-DF2, 0.49 (43%) in r²SCAN+rVV10, 0.33 (29%) in optB88-vdW and 0.29 (25%) in RPBE. In rev-vdW-DF2, all of them were too strong. RPBE's error is mostly that of NH₃ and two alkanes, which it binds too weakly or not at all. In rev-vdW-DF2, 7 differences between them of over 0.2 eV (0.61 on average) were 25% off, and 100% had the right sign. So rev-vdW-DF2 missed our pass mark (0.2 eV and 25%, with differences under 50% off and 85% right in sign). Trends between faces are barely tested. No measured case had a halogen, a precursor or a large ligand, or was on Mo or a compound.", "In all 26 whole reactions that were checked against tabulated enthalpies (of metal halides, carbonyls and RuO₄), all four methods put the way from the gaseous precursor to the film too far uphill, by a mean 1.6 to 1.9 eV a molecule (47% to 57% of the mean size). Their spread doesn't show this error, and how it's shared among the steps is unknown.", "A random 75 early fragments were searched again, about three times as hard and from another seed. In rev-vdW-DF2 that found a state over 0.1 eV lower (3% of a mean formation energy) in 6 of them, by at most 0.8 eV. The larger ones among them had had about 50 to 65 starts on PET-MAD, where later ones have 112."], "first_starts_that_became_something_else_on_PET-MAD": {"Ti(CH3)Cp2* + CH3*": 3}, "adsorption_energy_eV": {"reaction": "Ti(CH3)2Cp2(g) → Ti(CH3)2Cp2*", "rev-vdW-DF2": -1.26, "r²SCAN+rVV10": -1.41, "optB88-vdW": -1.31, "RPBE": 0.0, "range": "1.41 eV, 142% of their mean size (0.15 eV without RPBE)", "signs": "too near zero to tell"}, "formation_energy_eV": {"reaction": "Ti(solid) + 12 CH4(g) → Ti(CH3)2Cp2* + 16 H2(g)", "rev-vdW-DF2": 10.2, "r²SCAN+rVV10": 11.33, "optB88-vdW": 9.97, "RPBE": 13.33, "range": "3.36 eV, 30% of their mean size (1.36 eV without RPBE)", "signs": "agree"}, "desorption": {"about": "Whole, by detailed balance with an ideal gas, assuming that every collision sticks with no barrier, on 15 sites a nm². It may react sooner. The adsorbate's atoms vibrate harmonically on a rigid slab, with imaginary modes and those under 50 cm⁻¹ raised to that, which understates the entropy of what is loosely bound.", "°C": [200, 300, 400], "rev-vdW-DF2_zero_point_change_on_adsorbing_eV": 0.03, "free_energy_of_adsorption_at_10_Pa_eV": {"rev-vdW-DF2": [0.17, 0.45, 0.74], "r²SCAN+rVV10": [0.01, 0.3, 0.58], "optB88-vdW": [0.12, 0.4, 0.69]}, "log10_rate_constant_per_s": {"rev-vdW-DF2": [5.5, 7.7, 9.2], "r²SCAN+rVV10": [3.9, 6.3, 8.0], "optB88-vdW": [5.0, 7.3, 8.8], "range": [1.6, 1.4, 1.2]}, "unbound_at_this_structure_or_too_weakly_bound_for_a_rate_in": ["RPBE"]}, "in_rev-vdW-DF2": {"bonded": "C to 1 Si and 1 Ti; H to 1 Ti", "bonds_to_the_slab_Å": {"C6–Si(s)": [1.93], "C6–Ti(s)": [2.67], "H7–Ti(s)": [2.13]}, "own_bonds_Å": {"Ti1–C2": 2.19, "Ti1–C6": 2.61, "Ti1–C10": 2.37, "Ti1–C12": 2.38, "C10–C12": 1.41, "Ti1–C14": 2.38, "C12–C14": 1.42, "Ti1–C16": 2.38, "C14–C16": 1.42, "Ti1–C18": 2.36, "C10–C18": 1.43, "C16–C18": 1.42, "Ti1–C20": 2.37, "Ti1–C22": 2.36, "C20–C22": 1.42, "Ti1–C24": 2.38, "C22–C24": 1.43, "Ti1–C26": 2.39, "C24–C26": 1.41, "Ti1–C28": 2.38, "C20–C28": 1.42, "C26–C28": 1.42}, "bader_charge_e": -0.31, "bader_charges_e": {"Ti1": 1.63, "C2": -0.38, "C6": -0.76, "C10": -0.13, "C12": -0.15, "C14": -0.14, "C16": -0.1, "C18": -0.15, "C20": -0.1, "C22": -0.15, "C24": -0.13, "C26": -0.15, "C28": -0.14}, "work_function_eV": {"clean": 4.95, "with_it": 3.85}, "d_band_centre_of_the_bonded_atoms_when_clean_eV": 1.02, "moment_of_the_cell_μB": 0.4, "largest_move_of_a_slab_atom_Å": 0.23, "wavenumbers_cm-1": "31 40 47 53 62 69 88 118 182 194 212 240 245 260 284 288 292 305 329 352 419 455 531 544 588 595 600 602 696 767 803 810 811 814 820 821 828 829 830 831 839 899 906 910 913 1001 1005 1013 1016 1049 1056 1058 1061 1128 1130 1141 1235 1249 1252 1286 1360 1364 1364 1371 1396 1403 1407 1424 1426 1434 1435 2674 2795 2893 2903 2980 2987 3095 3106 3106 3117 3138 3144 3155 3161 3163 3166", "poses_and_their_eV_above_it_on_the_structures_mesh": [["C to 1 Si and 1 Ti; H to 1 Ti", 0.0], ["C to 1 Si", 0.02], ["no bond to the slab", 0.69], ["no bond to the slab", 0.77]], "structure_Å": "Ti1 0.00 0.00 3.71; C2 1.49 -1.59 3.52; H3 1.87 -1.90 4.51; H4 1.05 -2.48 3.05; H5 2.37 -1.29 2.92; C6 -0.16 -0.09 1.11; H7 -0.83 -0.99 1.02; H8 0.76 -0.44 1.63; H9 -0.76 0.67 1.66; C10 0.06 2.21 4.56; H11 -0.83 2.69 4.95; C12 0.52 2.27 3.23; H13 0.03 2.80 2.41; C14 1.73 1.53 3.14; H15 2.32 1.37 2.24; C16 2.02 1.02 4.43; H17 2.88 0.41 4.69; C18 0.98 1.42 5.31; H19 0.92 1.20 6.37; C20 -1.02 -1.83 4.83; H21 -0.41 -2.65 5.19; C22 -1.34 -0.65 5.54; H23 -1.03 -0.41 6.56; C24 -2.15 0.17 4.70; H25 -2.58 1.13 4.96; C26 -2.32 -0.51 3.47; H27 -2.89 -0.15 2.62; C28 -1.61 -1.74 3.55; H29 -1.53 -2.48 2.75; Ti(s) -0.98 -1.41 -1.06; Si(s) 0.44 0.85 -0.47"}, "run_times": ["a search for a fragment's poses with the learned potential PET-MAD (155 atoms): 1,747 s on 16 vCPUs (AMD EPYC).", "relaxations with a learned potential, and not DFT (155 atoms): 31 s on one shared H100.", "rev-vdW-DF2 relaxation of a slab, 5 runs (126 to 155 atoms): 64 to 1,478 s each on 16 vCPUs (AMD EPYC, Intel Xeon).", "rev-vdW-DF2 single point on a slab, with a search for lower electronic states, 4 runs (126 to 155 atoms): 142 to 408 s each on 16 vCPUs (AMD EPYC, Intel Xeon).", "r²SCAN+rVV10 single point on a slab, with a search for lower electronic states, 2 runs (126 to 155 atoms): 318 to 1,065 s each on 16 vCPUs (Intel Xeon).", "optB88-vdW single point on a slab, with a search for lower electronic states, 2 runs (126 to 155 atoms): 140 to 745 s each on 16 vCPUs (Intel Xeon).", "RPBE single point on a slab, with a search for lower electronic states, 2 runs (126 to 155 atoms): 38 to 172 s each on 16 vCPUs (AMD EPYC).", "rev-vdW-DF2 force constants of an adsorbate by finite differences in the DFT code, 5 runs (155 atoms): 1,895 to 5,132 s each on 16 vCPUs (AMD EPYC, Intel Xeon)."]}